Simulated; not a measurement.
{"series": "on α-cristobalite SiO₂(101) with 4.9 single silanols per nm²: first M(acac)₂ binds at O–H and loses acac as Hacac; and in this step N₂H₄ replaces the grafted group's acac with NHNH₂, releasing Hacac", "what_changes": "the central atom M", "about": "These values are gathered from the members' own records, and the series may have further members that aren't given here. A pair of members is compared in the methods that have both. The methods disagree on it if two put it in opposite orders, each by more than any stated margin, and it's otherwise too close to tell if one is within that margin. Signs are counted likewise. A percentage is null where the mean size is within the margin. Agreement between methods doesn't show that they're right.", "quantities": [{"quantity": "the barrier from the lowest earlier minimum on the surface to the saddle, in eV", "methods_and_checks": [{"for": ["Cu"], "about": "Plane-wave PAW DFT on slabs in the DFT code, with no zero-point terms. A learned potential proposed the structures, r²SCAN+rVV10 converged them, and any other method is a single point on those. This sort of step missed our check against measurements. Against 4 measured apparent activation energies, of silanes with silica's OH and of water with Al–CH₃, with zero-point terms added, r²SCAN+rVV10 was off by 0.27 eV on average (31% of their mean size), and too low in 2. On the same structures the error was 0.26 eV (30%) in HSE06-D3(BJ), 0.28 eV (33%) in rev-vdW-DF2, 0.48 eV (56%) in RPBE. Of 5 differences over 0.3 eV between those cases, r²SCAN+rVV10 had the right sign in 3, and was off by 0.45 eV (55%) on average. One reference was measured in supercritical CO₂, and one is our slope through two measured rates. No barrier of a metal precursor, or on a nitride, was checked. As a rough test of energies, one molecule's ligand exchanges in r²SCAN+rVV10 released this share of a whole cycle's measured heat, which includes the film's condensation: 72% for Al₂O₃. RPBE has no dispersion term, so can put a state that dispersion binds, as it does a large adsorbed molecule, far too high. The methods' agreement is therefore also counted without it. A value “on a cluster” is a hybrid's on the slab, corrected to the named method on a cluster that is cut from it, and so isn't independent of that hybrid's."}, {"for": ["Ni"], "about": "Plane-wave PAW DFT on slabs in the DFT code, with no zero-point terms. A learned potential proposed the structures, r²SCAN+rVV10 converged them, and any other method is a single point on those. This sort of step missed our check against measurements. Against 4 measured apparent activation energies, of silanes with silica's OH and of water with Al–CH₃, with zero-point terms added, r²SCAN+rVV10 was off by 0.27 eV on average (31% of their mean size), and too low in 2. On the same structures the error was 0.26 eV (30%) in HSE06-D3(BJ), 0.28 eV (33%) in rev-vdW-DF2, 0.48 eV (56%) in RPBE. Of 5 differences over 0.3 eV between those cases, r²SCAN+rVV10 had the right sign in 3, and was off by 0.45 eV (55%) on average. One reference was measured in supercritical CO₂, and one is our slope through two measured rates. No barrier of a metal precursor, or on a nitride, was checked. As a rough test of energies, one molecule's ligand exchanges in r²SCAN+rVV10 released this share of a whole cycle's measured heat, which includes the film's condensation: 72% for Al₂O₃. RPBE has no dispersion term, so can put a state that dispersion binds, as it does a large adsorbed molecule, far too high. The methods' agreement is therefore also counted without it."}], "members": [{"member": "Cu", "r²SCAN+rVV10": 1.6, "HSE06-D3(BJ)": 1.74, "rev-vdW-DF2": 1.18, "RPBE": 1.2, "ωB97M-V on a cluster": 1.98}, {"member": "Ni", "note": "Its own record lists a doubt.", "r²SCAN+rVV10": 1.28, "HSE06-D3(BJ)": 1.2, "rev-vdW-DF2": 1.24, "RPBE": 1.18, "ωB97M-V": 1.36}], "agreement": {"margin": 0.03, "all methods but RPBE and ωB97M-V on a cluster": {"on_each_member's_sign": {"agree": 2, "disagree": 0}, "on_each_pair's_order": {"agree": 0, "disagree": 1}}, "all methods": {"on_each_member's_sign": {"agree": 2, "disagree": 0}, "on_each_pair's_order": {"agree": 0, "disagree": 1}}, "HSE06-D3(BJ) against r²SCAN+rVV10": {"on_each_member's_sign": {"agree": 2, "disagree": 0}, "on_each_pair's_order": {"agree": 1, "disagree": 0}, "mean_difference": 0.03, "mean_absolute_difference_as_percent_of_the_mean_size": 7.6, "mean_absolute_difference_in_changes_between_members_as_percent_of_their_mean_size": 68.7}, "rev-vdW-DF2 against r²SCAN+rVV10": {"on_each_member's_sign": {"agree": 2, "disagree": 0}, "on_each_pair's_order": {"agree": 0, "disagree": 1}, "mean_difference": -0.23, "mean_absolute_difference_as_percent_of_the_mean_size": 16.0, "mean_absolute_difference_in_changes_between_members_as_percent_of_their_mean_size": 118.8}, "RPBE against r²SCAN+rVV10": {"on_each_member's_sign": {"agree": 2, "disagree": 0}, "on_each_pair's_order": {"agree": 0, "disagree": 0, "too_close_to_tell": 1}, "mean_difference": -0.25, "mean_absolute_difference_as_percent_of_the_mean_size": 17.4, "mean_absolute_difference_in_changes_between_members_as_percent_of_their_mean_size": 93.7}}}, {"quantity": "the largest rise on the whole way from the reactants to the products, any desorption included, in eV", "methods_and_checks": [{"for": ["Cu"], "about": "Plane-wave PAW DFT on slabs in the DFT code, with no zero-point terms. A learned potential proposed the structures, r²SCAN+rVV10 converged them, and any other method is a single point on those. This sort of step missed our check against measurements. Against 4 measured apparent activation energies, of silanes with silica's OH and of water with Al–CH₃, with zero-point terms added, r²SCAN+rVV10 was off by 0.27 eV on average (31% of their mean size), and too low in 2. On the same structures the error was 0.26 eV (30%) in HSE06-D3(BJ), 0.28 eV (33%) in rev-vdW-DF2, 0.48 eV (56%) in RPBE. Of 5 differences over 0.3 eV between those cases, r²SCAN+rVV10 had the right sign in 3, and was off by 0.45 eV (55%) on average. One reference was measured in supercritical CO₂, and one is our slope through two measured rates. No barrier of a metal precursor, or on a nitride, was checked. As a rough test of energies, one molecule's ligand exchanges in r²SCAN+rVV10 released this share of a whole cycle's measured heat, which includes the film's condensation: 72% for Al₂O₃. RPBE has no dispersion term, so can put a state that dispersion binds, as it does a large adsorbed molecule, far too high. The methods' agreement is therefore also counted without it. A value “on a cluster” is a hybrid's on the slab, corrected to the named method on a cluster that is cut from it, and so isn't independent of that hybrid's."}, {"for": ["Ni"], "about": "Plane-wave PAW DFT on slabs in the DFT code, with no zero-point terms. A learned potential proposed the structures, r²SCAN+rVV10 converged them, and any other method is a single point on those. This sort of step missed our check against measurements. Against 4 measured apparent activation energies, of silanes with silica's OH and of water with Al–CH₃, with zero-point terms added, r²SCAN+rVV10 was off by 0.27 eV on average (31% of their mean size), and too low in 2. On the same structures the error was 0.26 eV (30%) in HSE06-D3(BJ), 0.28 eV (33%) in rev-vdW-DF2, 0.48 eV (56%) in RPBE. Of 5 differences over 0.3 eV between those cases, r²SCAN+rVV10 had the right sign in 3, and was off by 0.45 eV (55%) on average. One reference was measured in supercritical CO₂, and one is our slope through two measured rates. No barrier of a metal precursor, or on a nitride, was checked. As a rough test of energies, one molecule's ligand exchanges in r²SCAN+rVV10 released this share of a whole cycle's measured heat, which includes the film's condensation: 72% for Al₂O₃. RPBE has no dispersion term, so can put a state that dispersion binds, as it does a large adsorbed molecule, far too high. The methods' agreement is therefore also counted without it."}], "members": [{"member": "Cu", "r²SCAN+rVV10": 1.86, "HSE06-D3(BJ)": 1.85, "rev-vdW-DF2": 1.27, "RPBE": 1.2, "ωB97M-V on a cluster": 2.01}, {"member": "Ni", "note": "Its own record lists a doubt.", "r²SCAN+rVV10": 2.62, "HSE06-D3(BJ)": 2.51, "rev-vdW-DF2": 2.2, "RPBE": 1.18, "ωB97M-V": 2.69}], "agreement": {"margin": 0.03, "all methods but RPBE and ωB97M-V on a cluster": {"on_each_member's_sign": {"agree": 2, "disagree": 0}, "on_each_pair's_order": {"agree": 1, "disagree": 0}}, "all methods": {"on_each_member's_sign": {"agree": 2, "disagree": 0}, "on_each_pair's_order": {"agree": 0, "disagree": 0, "too_close_to_tell": 1}}, "HSE06-D3(BJ) against r²SCAN+rVV10": {"on_each_member's_sign": {"agree": 2, "disagree": 0}, "on_each_pair's_order": {"agree": 1, "disagree": 0}, "mean_difference": -0.06, "mean_absolute_difference_as_percent_of_the_mean_size": 2.7, "mean_absolute_difference_in_changes_between_members_as_percent_of_their_mean_size": 13.2}, "rev-vdW-DF2 against r²SCAN+rVV10": {"on_each_member's_sign": {"agree": 2, "disagree": 0}, "on_each_pair's_order": {"agree": 1, "disagree": 0}, "mean_difference": -0.505, "mean_absolute_difference_as_percent_of_the_mean_size": 22.5, "mean_absolute_difference_in_changes_between_members_as_percent_of_their_mean_size": 22.4}, "RPBE against r²SCAN+rVV10": {"on_each_member's_sign": {"agree": 2, "disagree": 0}, "on_each_pair's_order": {"agree": 0, "disagree": 0, "too_close_to_tell": 1}, "mean_difference": -1.05, "mean_absolute_difference_as_percent_of_the_mean_size": 46.9, "mean_absolute_difference_in_changes_between_members_as_percent_of_their_mean_size": 102.6}}}, {"quantity": "the saddle's energy from the gas, in eV", "methods_and_checks": [{"for": ["Cu"], "about": "Plane-wave PAW DFT on slabs in the DFT code, with no zero-point terms. A learned potential proposed the structures, r²SCAN+rVV10 converged them, and any other method is a single point on those. This sort of step missed our check against measurements. Against 4 measured apparent activation energies, of silanes with silica's OH and of water with Al–CH₃, with zero-point terms added, r²SCAN+rVV10 was off by 0.27 eV on average (31% of their mean size), and too low in 2. On the same structures the error was 0.26 eV (30%) in HSE06-D3(BJ), 0.28 eV (33%) in rev-vdW-DF2, 0.48 eV (56%) in RPBE. Of 5 differences over 0.3 eV between those cases, r²SCAN+rVV10 had the right sign in 3, and was off by 0.45 eV (55%) on average. One reference was measured in supercritical CO₂, and one is our slope through two measured rates. No barrier of a metal precursor, or on a nitride, was checked. As a rough test of energies, one molecule's ligand exchanges in r²SCAN+rVV10 released this share of a whole cycle's measured heat, which includes the film's condensation: 72% for Al₂O₃. RPBE has no dispersion term, so can put a state that dispersion binds, as it does a large adsorbed molecule, far too high. The methods' agreement is therefore also counted without it. A value “on a cluster” is a hybrid's on the slab, corrected to the named method on a cluster that is cut from it, and so isn't independent of that hybrid's."}, {"for": ["Ni"], "about": "Plane-wave PAW DFT on slabs in the DFT code, with no zero-point terms. A learned potential proposed the structures, r²SCAN+rVV10 converged them, and any other method is a single point on those. This sort of step missed our check against measurements. Against 4 measured apparent activation energies, of silanes with silica's OH and of water with Al–CH₃, with zero-point terms added, r²SCAN+rVV10 was off by 0.27 eV on average (31% of their mean size), and too low in 2. On the same structures the error was 0.26 eV (30%) in HSE06-D3(BJ), 0.28 eV (33%) in rev-vdW-DF2, 0.48 eV (56%) in RPBE. Of 5 differences over 0.3 eV between those cases, r²SCAN+rVV10 had the right sign in 3, and was off by 0.45 eV (55%) on average. One reference was measured in supercritical CO₂, and one is our slope through two measured rates. No barrier of a metal precursor, or on a nitride, was checked. As a rough test of energies, one molecule's ligand exchanges in r²SCAN+rVV10 released this share of a whole cycle's measured heat, which includes the film's condensation: 72% for Al₂O₃. RPBE has no dispersion term, so can put a state that dispersion binds, as it does a large adsorbed molecule, far too high. The methods' agreement is therefore also counted without it."}], "members": [{"member": "Cu", "r²SCAN+rVV10": 0.16, "HSE06-D3(BJ)": 0.4, "rev-vdW-DF2": -0.05, "RPBE": 0.62, "ωB97M-V on a cluster": 0.6}, {"member": "Ni", "note": "Its own record lists a doubt.", "r²SCAN+rVV10": -0.06, "HSE06-D3(BJ)": 0.26, "rev-vdW-DF2": -0.66, "RPBE": 0.25, "ωB97M-V": 0.38}], "agreement": {"margin": 0.03, "all methods but RPBE and ωB97M-V on a cluster": {"on_each_member's_sign": {"agree": 0, "disagree": 2}, "on_each_pair's_order": {"agree": 1, "disagree": 0}}, "all methods": {"on_each_member's_sign": {"agree": 0, "disagree": 2}, "on_each_pair's_order": {"agree": 1, "disagree": 0}}, "HSE06-D3(BJ) against r²SCAN+rVV10": {"on_each_member's_sign": {"agree": 1, "disagree": 1}, "on_each_pair's_order": {"agree": 1, "disagree": 0}, "mean_difference": 0.28, "mean_absolute_difference_as_percent_of_the_mean_size": 254.5, "mean_absolute_difference_in_changes_between_members_as_percent_of_their_mean_size": 36.4}, "rev-vdW-DF2 against r²SCAN+rVV10": {"on_each_member's_sign": {"agree": 1, "disagree": 1}, "on_each_pair's_order": {"agree": 1, "disagree": 0}, "mean_difference": -0.405, "mean_absolute_difference_as_percent_of_the_mean_size": 368.2, "mean_absolute_difference_in_changes_between_members_as_percent_of_their_mean_size": 177.3}, "RPBE against r²SCAN+rVV10": {"on_each_member's_sign": {"agree": 1, "disagree": 1}, "on_each_pair's_order": {"agree": 1, "disagree": 0}, "mean_difference": 0.385, "mean_absolute_difference_as_percent_of_the_mean_size": 350.0, "mean_absolute_difference_in_changes_between_members_as_percent_of_their_mean_size": 68.2}}}, {"quantity": "the adsorption energy, in eV", "methods_and_checks": [{"for": ["Cu"], "about": "Plane-wave PAW DFT on slabs in the DFT code, with no zero-point terms. A learned potential proposed the structures, r²SCAN+rVV10 converged them, and any other method is a single point on those. This sort of step missed our check against measurements. Against 4 measured apparent activation energies, of silanes with silica's OH and of water with Al–CH₃, with zero-point terms added, r²SCAN+rVV10 was off by 0.27 eV on average (31% of their mean size), and too low in 2. On the same structures the error was 0.26 eV (30%) in HSE06-D3(BJ), 0.28 eV (33%) in rev-vdW-DF2, 0.48 eV (56%) in RPBE. Of 5 differences over 0.3 eV between those cases, r²SCAN+rVV10 had the right sign in 3, and was off by 0.45 eV (55%) on average. One reference was measured in supercritical CO₂, and one is our slope through two measured rates. No barrier of a metal precursor, or on a nitride, was checked. As a rough test of energies, one molecule's ligand exchanges in r²SCAN+rVV10 released this share of a whole cycle's measured heat, which includes the film's condensation: 72% for Al₂O₃. RPBE has no dispersion term, so can put a state that dispersion binds, as it does a large adsorbed molecule, far too high. The methods' agreement is therefore also counted without it. A value “on a cluster” is a hybrid's on the slab, corrected to the named method on a cluster that is cut from it, and so isn't independent of that hybrid's."}, {"for": ["Ni"], "about": "Plane-wave PAW DFT on slabs in the DFT code, with no zero-point terms. A learned potential proposed the structures, r²SCAN+rVV10 converged them, and any other method is a single point on those. This sort of step missed our check against measurements. Against 4 measured apparent activation energies, of silanes with silica's OH and of water with Al–CH₃, with zero-point terms added, r²SCAN+rVV10 was off by 0.27 eV on average (31% of their mean size), and too low in 2. On the same structures the error was 0.26 eV (30%) in HSE06-D3(BJ), 0.28 eV (33%) in rev-vdW-DF2, 0.48 eV (56%) in RPBE. Of 5 differences over 0.3 eV between those cases, r²SCAN+rVV10 had the right sign in 3, and was off by 0.45 eV (55%) on average. One reference was measured in supercritical CO₂, and one is our slope through two measured rates. No barrier of a metal precursor, or on a nitride, was checked. As a rough test of energies, one molecule's ligand exchanges in r²SCAN+rVV10 released this share of a whole cycle's measured heat, which includes the film's condensation: 72% for Al₂O₃. RPBE has no dispersion term, so can put a state that dispersion binds, as it does a large adsorbed molecule, far too high. The methods' agreement is therefore also counted without it."}], "members": [{"member": "Cu", "r²SCAN+rVV10": -1.44, "HSE06-D3(BJ)": -1.35, "rev-vdW-DF2": -1.23, "RPBE": -0.59, "ωB97M-V on a cluster": -1.38}, {"member": "Ni", "note": "Its own record lists a doubt.", "r²SCAN+rVV10": -1.34, "HSE06-D3(BJ)": -0.94, "rev-vdW-DF2": -1.9, "RPBE": -0.93, "ωB97M-V": -0.99}], "agreement": {"margin": 0.03, "all methods but RPBE and ωB97M-V on a cluster": {"on_each_member's_sign": {"agree": 2, "disagree": 0}, "on_each_pair's_order": {"agree": 0, "disagree": 1}}, "all methods": {"on_each_member's_sign": {"agree": 2, "disagree": 0}, "on_each_pair's_order": {"agree": 0, "disagree": 1}}, "HSE06-D3(BJ) against r²SCAN+rVV10": {"on_each_member's_sign": {"agree": 2, "disagree": 0}, "on_each_pair's_order": {"agree": 1, "disagree": 0}, "mean_difference": 0.245, "mean_absolute_difference_as_percent_of_the_mean_size": 17.6, "mean_absolute_difference_in_changes_between_members_as_percent_of_their_mean_size": 310.0}, "rev-vdW-DF2 against r²SCAN+rVV10": {"on_each_member's_sign": {"agree": 2, "disagree": 0}, "on_each_pair's_order": {"agree": 0, "disagree": 1}, "mean_difference": -0.175, "mean_absolute_difference_as_percent_of_the_mean_size": 27.7, "mean_absolute_difference_in_changes_between_members_as_percent_of_their_mean_size": 770.0}, "RPBE against r²SCAN+rVV10": {"on_each_member's_sign": {"agree": 2, "disagree": 0}, "on_each_pair's_order": {"agree": 0, "disagree": 1}, "mean_difference": 0.63, "mean_absolute_difference_as_percent_of_the_mean_size": 45.3, "mean_absolute_difference_in_changes_between_members_as_percent_of_their_mean_size": 440.0}}}, {"quantity": "the reaction energy, in eV", "methods_and_checks": [{"for": ["Cu"], "about": "Plane-wave PAW DFT on slabs in the DFT code, with no zero-point terms. A learned potential proposed the structures, r²SCAN+rVV10 converged them, and any other method is a single point on those. This sort of step missed our check against measurements. Against 4 measured apparent activation energies, of silanes with silica's OH and of water with Al–CH₃, with zero-point terms added, r²SCAN+rVV10 was off by 0.27 eV on average (31% of their mean size), and too low in 2. On the same structures the error was 0.26 eV (30%) in HSE06-D3(BJ), 0.28 eV (33%) in rev-vdW-DF2, 0.48 eV (56%) in RPBE. Of 5 differences over 0.3 eV between those cases, r²SCAN+rVV10 had the right sign in 3, and was off by 0.45 eV (55%) on average. One reference was measured in supercritical CO₂, and one is our slope through two measured rates. No barrier of a metal precursor, or on a nitride, was checked. As a rough test of energies, one molecule's ligand exchanges in r²SCAN+rVV10 released this share of a whole cycle's measured heat, which includes the film's condensation: 72% for Al₂O₃. RPBE has no dispersion term, so can put a state that dispersion binds, as it does a large adsorbed molecule, far too high. The methods' agreement is therefore also counted without it. A value “on a cluster” is a hybrid's on the slab, corrected to the named method on a cluster that is cut from it, and so isn't independent of that hybrid's."}, {"for": ["Ni"], "about": "Plane-wave PAW DFT on slabs in the DFT code, with no zero-point terms. A learned potential proposed the structures, r²SCAN+rVV10 converged them, and any other method is a single point on those. This sort of step missed our check against measurements. Against 4 measured apparent activation energies, of silanes with silica's OH and of water with Al–CH₃, with zero-point terms added, r²SCAN+rVV10 was off by 0.27 eV on average (31% of their mean size), and too low in 2. On the same structures the error was 0.26 eV (30%) in HSE06-D3(BJ), 0.28 eV (33%) in rev-vdW-DF2, 0.48 eV (56%) in RPBE. Of 5 differences over 0.3 eV between those cases, r²SCAN+rVV10 had the right sign in 3, and was off by 0.45 eV (55%) on average. One reference was measured in supercritical CO₂, and one is our slope through two measured rates. No barrier of a metal precursor, or on a nitride, was checked. As a rough test of energies, one molecule's ligand exchanges in r²SCAN+rVV10 released this share of a whole cycle's measured heat, which includes the film's condensation: 72% for Al₂O₃. RPBE has no dispersion term, so can put a state that dispersion binds, as it does a large adsorbed molecule, far too high. The methods' agreement is therefore also counted without it."}], "members": [{"member": "Cu", "r²SCAN+rVV10": 0.33, "HSE06-D3(BJ)": 0.36, "rev-vdW-DF2": -0.05, "RPBE": -0.33}, {"member": "Ni", "note": "Its own record lists a doubt.", "r²SCAN+rVV10": 0.82, "HSE06-D3(BJ)": 1.07, "rev-vdW-DF2": 0.01, "RPBE": 0.15, "ωB97M-V": 1.13}], "agreement": {"margin": 0.03, "all methods but RPBE": {"on_each_member's_sign": {"agree": 0, "disagree": 1, "too_close_to_tell": 1}, "on_each_pair's_order": {"agree": 1, "disagree": 0}}, "all methods": {"on_each_member's_sign": {"agree": 0, "disagree": 1, "too_close_to_tell": 1}, "on_each_pair's_order": {"agree": 1, "disagree": 0}}, "HSE06-D3(BJ) against r²SCAN+rVV10": {"on_each_member's_sign": {"agree": 2, "disagree": 0}, "on_each_pair's_order": {"agree": 1, "disagree": 0}, "mean_difference": 0.14, "mean_absolute_difference_as_percent_of_the_mean_size": 24.3, "mean_absolute_difference_in_changes_between_members_as_percent_of_their_mean_size": 44.9}, "rev-vdW-DF2 against r²SCAN+rVV10": {"on_each_member's_sign": {"agree": 0, "disagree": 1, "too_close_to_tell": 1}, "on_each_pair's_order": {"agree": 1, "disagree": 0}, "mean_difference": -0.595, "mean_absolute_difference_as_percent_of_the_mean_size": 103.5, "mean_absolute_difference_in_changes_between_members_as_percent_of_their_mean_size": 87.8}, "RPBE against r²SCAN+rVV10": {"on_each_member's_sign": {"agree": 1, "disagree": 1}, "on_each_pair's_order": {"agree": 1, "disagree": 0}, "mean_difference": -0.665, "mean_absolute_difference_as_percent_of_the_mean_size": 115.7, "mean_absolute_difference_in_changes_between_members_as_percent_of_their_mean_size": 2.0}}}]}